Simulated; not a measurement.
{"formula": "KNp2Cl8", "space_group": "P-1", "property": "electric field gradients and quadrupole couplings", "method": {"name": "r²SCAN+U (U = 1 eV on Np)", "program": "dft", "known_error": "In our tests on 74 crystals, none a known magnet or with a U, 83 quadrupole couplings lay typically 10% from the measured ones, but small ones can be far off, and in four salts with nearly degenerate d orbitals Fe's Mössbauer splittings were mostly 1.6 to 3 times too large."}, "notes": ["The gradients are for atoms at rest. Vzz is the tensor's principal value of largest size. A coupling is the size of eQVzz/h, for the isotope's tabulated quadrupole moment Q (Stone, IAEA, INDC(NDS)-0833, 2021). A site's number counts its element's sites in the structure's order.", "Spin–orbit coupling is left out, which can move the gradients at and beside Np. In our tests it moved some heavy elements' by next to nothing, and Bi's in Bi₂Se₃ by over half.", "The gradients are those of the magnetic state, whose order, uneven filling of the orbitals or slight distortion can give a site a gradient or an asymmetry that the structure's symmetry forbids. Where it makes a site's atoms differ, the largest is given. An NQR line leaves out the hyperfine field of that order, which would split it.", "The remaining notes are on the crystal's structure and ground state.", "The ground state's moments on neptunium are the spins alone, without the orbital moments that spin–orbit coupling brings. The real moments on neptunium, and their order, may be quite different, or they may vanish.", "r²SCAN+U can choose the wrong magnetic order, or give one to a crystal that really has none."], "caution": "Some of these results are doubtful; see the notes after them.", "structure": {"cell": {"a": 5.465, "b": 7.281, "c": 7.881, "alpha": 111.86, "beta": 93.87, "gamma": 97.01}, "sites": [["K", "1a", 0, 0, 0], ["Np", "2i", 0.4895, 0.6731, 0.3152], ["Cl", "2i", 0.0092, 0.7065, 0.224], ["Cl", "2i", 0.2214, 0.3808, 0.4107], ["Cl", "2i", 0.3585, 0.9344, 0.646], ["Cl", "2i", 0.4696, 0.6964, 0.9542]], "relaxed_in": "r²SCAN+U (U = 1 eV on Np)", "starting_structure": "a calculated one from the Alexandria database"}, "values": {"sites": {"K": {"Vzz_1e21_V_per_m2": -0.9, "asymmetry": 0.17, "isotope": "39K", "quadrupole_coupling_size_MHz": 1.32, "highest_NQR_line_MHz": 0.661}, "Np": {"Vzz_1e21_V_per_m2": null}, "Cl1": {"Vzz_1e21_V_per_m2": 8.96, "asymmetry": 0.38, "Vzz_axis": "along a", "isotope": "35Cl", "quadrupole_coupling_size_MHz": 17.7, "highest_NQR_line_MHz": 9.06}, "Cl2": {"Vzz_1e21_V_per_m2": -6.37, "asymmetry": 0.99, "isotope": "35Cl", "quadrupole_coupling_size_MHz": 12.6, "highest_NQR_line_MHz": 7.24}, "Cl3": {"Vzz_1e21_V_per_m2": 5.8, "asymmetry": 0.94, "Vzz_axis": "at 40° to its shortest bond (to Np)", "isotope": "35Cl", "quadrupole_coupling_size_MHz": 11.5, "highest_NQR_line_MHz": 6.53}, "Cl4": {"Vzz_1e21_V_per_m2": 5.29, "asymmetry": 0.91, "Vzz_axis": "at 33° to its shortest bond (to Np)", "isotope": "35Cl", "quadrupole_coupling_size_MHz": 10.5, "highest_NQR_line_MHz": 5.91}}}, "ground_state": {"method": "r²SCAN+U", "program": "dft", "energy_above_hull_meV_per_atom": 27, "magnetic_order": "ferromagnetic", "kind_of_order_is_decided_in_this_method": false}, "notes_on_the_results": {"notes": ["In 10²¹ V/m², Vzz comes out as +9.19 (asymmetry 0.22) at Np. That isn't given as a value, since the f shell may be partly filled, and this calculation can't be relied on for which of its orbitals are filled.", "By Löwdin's projections, Cl1's p orbital along the axis of Vzz holds 1.70 electrons, and the two across it 1.87 each on average; Cl2's p orbital along the axis of Vzz holds 1.86 electrons, and the two across it 1.76 each on average; Cl3's p orbital along the axis of Vzz holds 1.72 electrons, and the two across it 1.84 each on average. These counts move charge from anions to cations, so they compare only between sites with like neighbours, and to about 0.03 electron. In our tests an imbalance of under 0.2 electron followed the gradient poorly.", "At K, a coarser mesh of k-points may change the gradient by up to a quarter, or by 0.04 × 10²¹ V/m² where it is small.", "Where the asymmetry is near 1, Vzz's sign and axis say little.", "The remaining notes are on the crystal's structure and ground state.", "The crystal's relaxation began in space group C2/m with 11 atoms in the primitive cell, and didn't keep that symmetry.", "The magnetic order is undecided, since the lowest states are too close to rank with confidence.", "The electrons with a U may settle in several states, and this is the lowest that a search found in this cell. An order of f orbitals can distort a crystal far more here than it really does.", "The ground state's Fermi level lies about 0.2 eV above a gap of about 0.6 eV, with 1 electron between them for every 11 atoms, and about 0.2 eV below a gap of about 1.5 eV, with 1 hole between them for every 11 atoms.", "The crystal comes out as a metal with its U, which suits insulators: a U favours moments, and an order of charges or orbitals that would open a gap can be missed."]}, "run_times": {"this_property": ["r²SCAN+U single point with electric field gradients, 2 runs (11 atoms, spin-polarised): 2.5 min (324 k-points) and 6.8 min (672 k-points) on 16 vCPUs (Intel Xeon).", "r²SCAN+U single point (11 atoms, 384 k-points, spin-polarised): 2.0 min on 16 vCPUs (AMD EPYC).", "Together these used 3.0 vCPU-hours."]}}